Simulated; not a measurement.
{"formula": "Li2SiAs2", "space_group": "Ibam", "property": "band gap under pressure", "method": {"name": "r²SCAN, from cells of slightly less and more volume with the shape and atoms relaxed, at 0 K", "program": "dft", "known_error": "In our tests of r²SCAN on nine mostly stiff crystals without moments, the gap's dE/d ln V was on average 1.0 eV from the measured one and its dE/dP 7 meV per GPa, though a soft crystal's error per GPa can be many times that."}, "caution": "Some of these results are doubtful; see the notes after them.", "values": {"gap_slope_with_pressure_meV_per_GPa": -56.2, "gap_slope_with_log_volume_eV": 1.78, "least_direct_gap_slope_with_log_volume_eV": 0.92, "hydrostatic_bulk_modulus_GPa": 31.6}, "structure": {"cell": {"a": 6.526, "b": 9.863, "c": 6.225}, "sites": [["Li", "8j", 0.1155, 0.3703, 0], ["Si", "4a", 0, 0, 0.25], ["As", "8j", 0.2094, 0.1165, 0]], "relaxed_in": "r²SCAN", "starting_structure": "a guess, made by putting other elements into another crystal's structure, and relaxing or resizing it with learned potentials"}, "ground_state": {"method": "r²SCAN", "program": "dft", "energy_above_hull_meV_per_atom": 48, "band_gap_eV": 0.7, "magnetic_order": "none"}, "notes_on_the_results": {"notes": ["With 2% less and more volume (steps of 0.02 in ln V), and the shape and atoms relaxed, the pressure changes by +0.65 and −0.62 GPa, which is a bulk modulus of 31.6 GPa. Each 1% of volume changes a by 0.38%, b by 0.19% and c by 0.42%.", "The r²SCAN gap changes by −35 meV when squeezed and by +36 meV when stretched, so dE/d ln V is 1.78 eV and dE/dP is −56.2 meV per GPa.", "The least direct gap changes by −18 meV when squeezed and by +19 meV when stretched, so its dE/d ln V is 0.92 eV and its dE/dP is −29.1 meV per GPa.", "Its elastic constants didn't settle whether the structure is mechanically stable, and these results are for it with its symmetry kept.", "A slope of under 1 eV in the volume is within the method's error, so even its sign is unsure.", "The remaining notes are on the crystal's structure and ground state.", "The crystal lies 48 meV per atom above another structure of this formula, one from our own calculations in space group P2_12_12_1.", "At its size, the gap in r²SCAN is typically 20 to 40% too narrow, by our tests, and can be under half the real one."]}, "run_times": {"this_property": ["r²SCAN relaxation in a fixed cell, 8 runs (10 atoms, 200 k-points): from 7 s to 14 s (both of those: 1 step) on 16 vCPUs (Intel Xeon), summing to 84 s.", "r²SCAN single point with band energies, 3 runs (10 atoms, 5×5×5 k-mesh, bands at 55 k-points): 26 to 27 s each on 4 vCPUs (Intel Xeon), summing to 80 s.", "Together these used 28 vCPU-minutes."]}}